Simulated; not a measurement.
{"defect": "Zn in place of Al", "place": "0.4 Å into the amorphous Al₂O₃ from interface 2, amorphous InGaZnO₄ over amorphous Al₂O₃", "stack": "amorphous Al₂O₃ on amorphous InGaZnO₄", "series": ["Zn on the Al site of amorphous Al₂O₃ in a stack of amorphous Al₂O₃ on amorphous InGaZnO₄, by its depth at interface 2, amorphous InGaZnO₄ over amorphous Al₂O₃"], "model": "The clean cell has 270 atoms and is 11.0 × 11.0 Å in the plane. It repeats 14 Å of amorphous InGaZnO₄ and 11 Å of amorphous Al₂O₃, with no vacuum. The periodic stack has 14 Å of amorphous InGaZnO₄ and 11 Å of amorphous Al₂O₃, with two abrupt interfaces and no hydrogen. Both glasses were melted and quenched together, with walls to keep their cations from mixing, on the learned potential NEP89, and then annealed on the learned potential PET-MAD, while a restraint kept the layers from polarising along the normal. This one was chosen from 8 that r²SCAN relaxed, by their energies, gaps, built-in fields and odd coordinations. r²SCAN aged it by keeping whichever of 630 local disturbances lowered it, and relaxed its atoms and its period at a fixed area. The disorder of so small a cell leaves a built-in field of about 0.4 V/nm in the amorphous InGaZnO₄, in r²SCAN. It is one model of many possible local structures.", "method": "Plane-wave PAW DFT in our DFT code, with waves that fade out about a cutoff of 510 eV and end at 561, the one k-point (¼, ¼, ¼) and 0.01 eV of Gaussian smearing. The meta-GGA r²SCAN and the screened hybrid HSE06 each relaxed all the atoms, at a fixed lattice. The learned potential PET-MAD, which knows no charge, relaxed 48 starts near this site and proposed 21 forms. Rough neutral single points, and then the relaxed states' orbitals, suggested which charges could be stable with the Fermi level between about -0.1 and 4.2 eV on HSE06's scale below. No charge past ±4 was tried, nor past ±2 in a cell that differs from the clean one only by an O atom or an added H. r²SCAN relaxed the likeliest forms, and some that were built by rule, with the charge +1, 0 or −1. In each charge that it held, it also relaxed any new form among the lowest two that another learned potential found from those forms and 32 or more distortions. That search had two rounds, whose starts and forms are counted together, repeats included. The second had more and other distortions, and handed up to twice as many forms to r²SCAN. HSE06 relaxed the lowest of them and further starts, with the charge +1, 0 or −1. Each charge's lowest state was then solved again, in every functional, with a free spin and a search for lower electronic states. A charge counts only if it stays at the defect. Its periodic images are removed by this study's own solution of Komsa and Pasquarello's model, with a Gaussian charge and a fitted dipole between layers of calculated permittivity, lined up at the far atoms. As a check, HSE06 relaxed each state again in a cell of twice the area, without that search. A layer's band edges are calculated apart, in the same functional on a k-mesh, and lined up by the potential at its inner atoms. They are the bulk material's, and lack a thin layer's confinement, though a monolayer's are those of the lone sheet. A crystal's have r²SCAN's shift from spin–orbit coupling, which nothing else has, and a glass's lie in the tails of its bands. No energy has vibrations or temperature.", "known_errors": "Against 10 measured levels of dangling bonds at Si and SiC under SiO₂, HSE06 was 0.58 eV off on average (28% of the gap). That failed our check, as it did no better between like cases than predicting no change. On Si its +1/0 levels were on average 0.31 eV too low (28%), and its 0/−1 levels 0.13 eV too high (12%). On SiC those of a C adatom over a second-layer C, which may not be the measured centre, were 2.01 eV too high (62%). Against 46 measured levels of main-group defects in bulk crystals, placed in the middle of such stacks' channels, HSE06 gave a value for 43, and was 0.13 eV off on average (7% of the gap). That missed our marks, but beat predicting no change between like cases. Against 24 measured levels of transition metals placed likewise, HSE06 was 0.18 eV off on average (13% of the gap). That passed our check. Against 9 measured levels in insulators, which are less surely assigned, HSE06 gave a value for 7, and was 0.54 eV off on average (8% of the insulator's calculated gap), mostly too low. That missed our marks, but beat predicting no change between like cases. Against 36 measured valence offsets at insulators, HSE06 was 0.73 eV off on average (36% of their size), mostly too low. That missed our marks, but beat predicting no change between like cases. HSE06's isotropic hyperfine couplings were a median of 22% from 9 measured ones. That missed our marks, but beat predicting no change between like cases. This stack's HSE06 barrier for holes from amorphous InGaZnO₄ into amorphous Al₂O₃, as a mean over its interfaces, is 1.21 eV (127%) under one laboratory's measurement, and has the opposite sign, so which side's band edge is the higher is probably wrong here. A 4×4 k-mesh moved r²SCAN's formation energies of seven defects by up to 0.03 eV (about 1%) in a stack on Si that is 12 Å wide, and a Si vacancy's by 0.18 eV (about 5%) in one of 11 Å. The search for forms had one round unless the method says two, and it can miss a lower one, above all in a glass. After one round, a harder search put some charge over 0.1 eV lower in r²SCAN in 18 of 70 random defects, by 0.55 eV on average (19% of those formation energies) and up to 1.3. After two, a third round did so in 8 of 50 others, by 0.47 eV on average (23% of those formation energies) and up to 1.0. A state with fewer than two unpaired electrons had our DFT code's light search for lower electronic states, and its standard one lowered none of 180 such states. In 139 defects, VASP's r²SCAN levels on the same structures differed by 0.02 eV on average (0.8% of the first layer's HSE06 gap).", "notes": ["In HSE06's charge +1 the stack's own anions have bonded to each other (O73–O135), which takes two holes. A level that makes such a bond may be the stack's own, and the search reaches it beside only some defects.", "In a cell of twice the area, charge 0 relaxed to other bonds, which is part of its change there.", "The defect may have further levels in its own layer's wider gap, since a charge whose orbital lies in the bands of amorphous InGaZnO₄ can't be kept on it here.", "A level within about 1 eV of an edge of amorphous Al₂O₃ may be that of a carrier which the glass traps by itself, beside the defect.", "In HSE06 the valence band of amorphous Al₂O₃ reaches into the gap of amorphous InGaZnO₄, to 0.15 eV, so a level or a Fermi level under that lies in that band."], "conventions": "Edges, levels and orbitals count from each functional's own valence edge of amorphous InGaZnO₄, where that layer comes nearest to the defect. A formation energy has the Fermi level there, and exchanges atoms with hcp Zn and fcc Al. A solid element has its r²SCAN structure, a dense k-mesh, and no spin unless it's Cr, Mn, Fe, Co or Ni. A hybrid's energy for a metal is a doubtful zero, as the program often warned there of an unstable state, and its search lowered Co and Ni by 0.1 to 0.3 eV an atom. Atoms keep their numbers in the clean stack. The near atoms' places count from the defect's centre, with z across the layers. Each is at its periodic image nearest that, so a bond may cross the cell's edge. An IAO charge is an atom's charge in our DFT code's intrinsic atomic orbitals. A distortion includes any shift of whole layers against each other, which so small a cell can exaggerate.", "the_site_in_the_clean_stack_in_HSE06": {"atoms": [{"atom": "Al181", "bonds_angstrom": ["O 1.728", "O 1.745", "O 1.775", "O 1.779"], "bond_angles_degrees": [103.2, 106.9, 107.5, 108.1, 113.4, 117.9], "iao_charge": 1.31}]}, "band_edges_eV": {"HSE06": {"amorphous InGaZnO₄": {"valence": 0.0, "conduction": 2.62}, "amorphous Al₂O₃": {"valence": 0.15, "conduction": 5.58}}, "HISS": {"amorphous InGaZnO₄": {"valence": 0.0, "conduction": 3.55}, "amorphous Al₂O₃": {"valence": 0.08, "conduction": 6.59}}, "TASK": {"amorphous InGaZnO₄": {"valence": 0.0, "conduction": 2.47}, "amorphous Al₂O₃": {"valence": 0.04, "conduction": 6.16}}, "r²SCAN": {"amorphous InGaZnO₄": {"valence": 0.0, "conduction": 1.51}, "amorphous Al₂O₃": {"valence": 0.12, "conduction": 4.49}}}, "lowest held charges as the Fermi level rises through the gap of amorphous InGaZnO₄": {"HSE06": ["+1", "−1"], "HISS": ["+1", "−1"], "TASK": ["0", "−1"], "r²SCAN": ["0", "−1"]}, "charge_transition_levels": [{"charges": "+1/0", "eV": {"HSE06": 1.27, "HISS": 1.86, "TASK": -0.06}, "against amorphous InGaZnO₄": {"in the gap": ["HSE06", "HISS"], "under the valence edge": ["TASK"]}, "in_HSE06": {"both_charges_can_be_the_lowest": false, "mass_weighted_distortion_angstrom_root_u": 3.6, "note": "The two charges differ in their bonds, so the distortion and any relaxation energy include that rebonding, which may have a barrier.", "from the edges of amorphous InGaZnO₄, eV": {"over_valence": 1.27, "under_conduction": 1.36}, "from the edges of amorphous Al₂O₃, eV": {"over_valence": 1.12, "under_conduction": 4.32}, "eV in a cell of twice the area": 1.25}}, {"charges": "+1/−1", "eV": {"HSE06": 1.2, "HISS": 1.67, "TASK": 0.17}, "against amorphous InGaZnO₄": {"in the gap": ["HSE06", "HISS", "TASK"]}, "in_HSE06": {"both_charges_can_be_the_lowest": true, "mass_weighted_distortion_angstrom_root_u": 17.1, "note": "The two charges differ in their bonds, so the distortion and any relaxation energy include that rebonding, which may have a barrier.", "from the edges of amorphous InGaZnO₄, eV": {"over_valence": 1.2, "under_conduction": 1.42}, "from the edges of amorphous Al₂O₃, eV": {"over_valence": 1.06, "under_conduction": 4.38}, "eV in a cell of twice the area": 1.21}}, {"charges": "0/−1", "eV": {"HSE06": 1.14, "HISS": 1.49, "TASK": 0.4, "r²SCAN": 0.47}, "against amorphous InGaZnO₄": {"in the gap": ["HSE06", "HISS", "TASK", "r²SCAN"]}, "in_HSE06": {"both_charges_can_be_the_lowest": false, "mass_weighted_distortion_angstrom_root_u": 15.9, "note": "The two charges differ in their bonds, so the distortion and any relaxation energy include that rebonding, which may have a barrier.", "from the edges of amorphous InGaZnO₄, eV": {"over_valence": 1.14, "under_conduction": 1.49}, "from the edges of amorphous Al₂O₃, eV": {"over_valence": 0.99, "under_conduction": 4.45}, "at the fixed atoms of charge 0": {"vertical_level_eV": 3.11, "relaxation_energy_eV": 1.97}, "eV in a cell of twice the area": 1.18}}], "U = E(q+1) + E(q−1) − 2E(q), in eV, by q": {"0": {"HSE06": -0.13, "HISS": -0.37, "TASK": 0.46}}, "charge_states": [{"charge": "+1", "formation_energy_eV": {"HSE06": 4.76, "HISS": 4.56}, "in_HSE06": {"net_spin_moment_mu_B": 0, "atoms": [{"atom": "Zn271", "bonds_angstrom": {"O114": 1.829, "O194": 1.911, "O208": 1.919, "O135": 2.058}, "bond_angles_degrees": [87.2, 88.5, 108.5, 113.2, 117.6, 138.4], "iao_charge": 1.54}, {"atom": "In22", "bonds_angstrom": {"O231": 2.063, "O203": 2.074, "O131": 2.148, "O77": 2.163, "O64": 2.163}, "iao_charge": 1.25, "iao_charge_in_the_clean_stack": 1.23}, {"atom": "O65", "bonds_angstrom": {"Ga19": 1.805, "Zn46": 1.985, "In35": 2.23}, "bond_angles_degrees": [96.8, 121.2, 140.3], "iao_charge": -0.98, "iao_charge_in_the_clean_stack": -0.95}, {"atom": "In37", "bonds_angstrom": {"O203": 2.054, "O261": 2.113, "O242": 2.117, "O68": 2.216, "O218": 2.422}, "iao_charge": 1.2, "iao_charge_in_the_clean_stack": 1.18}, {"atom": "O100", "bonds_angstrom": {"Ga15": 1.811, "Zn57": 2.005, "Zn45": 2.04}, "bond_angles_degrees": [101.2, 103.1, 138.7], "iao_charge": -1.06, "iao_charge_in_the_clean_stack": -1.0}, {"atom": "In39", "bonds_angstrom": {"O102": 2.065, "O70": 2.099, "O218": 2.106, "O261": 2.195, "O117": 2.228}, "iao_charge": 1.24, "iao_charge_in_the_clean_stack": 1.25}, {"atom": "O72", "bonds_angstrom": {"Ga1": 1.844, "Ga2": 1.883, "In21": 2.372}, "bond_angles_degrees": [111.2, 115.2, 117.0], "iao_charge": -0.8, "iao_charge_in_the_clean_stack": -0.8}], "new_bonds_angstrom": {"In21–O72": 2.37, "In37–O218": 2.42, "In39–O117": 2.23, "O73–O135": 1.48, "O114–Zn271": 1.83, "O135–Zn271": 2.06, "O194–Zn271": 1.91, "O208–Zn271": 1.92}, "broken_bonds_angstrom": {"In22–O65": 3.2, "In37–O100": 2.91, "In39–O72": 3.25}, "largest_move_of_a_host_atom_angstrom": {"within 5 Å": 0.8, "beyond": 0.72}, "included_correction_for_periodic_images_eV": 0.03, "near_atoms_angstrom": {"Zn271": [0.06, 0.07, -0.09], "O114": [1.06, 1.34, 0.77], "O194": [0.99, -1.21, -1.15], "O135": [-1.27, -1.43, 0.39], "O208": [-1.36, 0.96, -1.03], "O73": [-1.61, -1.78, -1.0], "Al166": [-2.56, -0.21, -1.49], "Al160": [0.03, -2.61, -1.42], "Zn46": [0.19, 2.98, 1.03], "Al177": [2.66, -0.85, -1.5], "In28": [2.8, 0.77, 1.59], "Al185": [-1.3, 2.62, -1.58], "O267": [2.4, 0.78, -2.25], "Al158": [0.95, 1.33, -3.1], "O249": [0.38, 2.86, -2.25], "In32": [-3.26, -0.86, 1.55], "Ga5": [-1.08, -3.26, 1.51], "O65": [-1.12, 2.99, 2.52], "O77": [2.26, 2.13, 3.17], "In35": [-2.27, 1.57, 3.8], "O231": [-0.49, 1.15, 4.75], "In22": [1.0, 2.58, 4.87], "Ga19": [-0.87, 4.71, 3.01], "Ga15": [3.81, 2.97, 3.61], "O131": [0.49, 4.56, 4.23], "O203": [2.29, 1.84, 6.31], "Zn45": [2.16, 5.47, 3.96], "O100": [3.46, 4.2, 4.89], "In21": [2.14, -0.1, 7.12], "O64": [0.05, 3.61, 6.53], "In37": [3.33, 3.09, 7.58], "O68": [5.38, 2.34, 7.18], "Zn57": [4.47, 5.47, 6.07], "O72": [3.57, 0.59, 8.88], "O261": [1.75, 3.07, 8.98], "O242": [3.1, 5.19, 7.57], "Ga1": [5.3, 0.84, 8.28], "Ga2": [3.36, -0.35, 10.5], "O218": [4.26, 3.67, 9.73], "In39": [2.71, 2.94, 10.95], "O70": [1.29, 4.47, 11.14], "O102": [3.1, 1.06, 11.72], "O117": [3.44, 3.72, -12.73]}}, "change of HSE06's formation energy in a cell of twice the area, eV": 0.01}, {"charge": "0", "formation_energy_eV": {"HSE06": 6.03, "HISS": 6.42, "r²SCAN": 5.94}, "in_HSE06": {"net_spin_moment_mu_B": 1, "atoms": [{"atom": "Zn271", "bonds_angstrom": {"O114": 1.86, "O194": 1.933, "O208": 1.94, "O135": 1.942}, "bond_angles_degrees": [95.9, 96.7, 105.7, 110.5, 112.2, 134.1], "iao_charge": 1.54}, {"atom": "O135", "bonds_angstrom": {"Zn271": 1.942, "Ga5": 1.954, "In32": 2.202}, "bond_angles_degrees": [97.1, 121.8, 139.9], "iao_charge": -0.73, "iao_charge_in_the_clean_stack": -0.86}, {"atom": "O73", "bonds_angstrom": {"Al160": 1.761, "Al166": 1.781}, "bond_angles_degrees": [141.2], "iao_charge": -0.71, "iao_charge_in_the_clean_stack": -0.95}, {"atom": "In22", "bonds_angstrom": {"O231": 2.061, "O203": 2.082, "O131": 2.154, "O77": 2.159, "O64": 2.173}, "iao_charge": 1.25, "iao_charge_in_the_clean_stack": 1.23}, {"atom": "O65", "bonds_angstrom": {"Ga19": 1.807, "Zn46": 1.991, "In35": 2.236}, "bond_angles_degrees": [97.5, 122.0, 139.8], "iao_charge": -0.98, "iao_charge_in_the_clean_stack": -0.95}, {"atom": "In37", "bonds_angstrom": {"O203": 2.049, "O242": 2.112, "O261": 2.119, "O68": 2.21, "O218": 2.46}, "iao_charge": 1.2, "iao_charge_in_the_clean_stack": 1.18}, {"atom": "O100", "bonds_angstrom": {"Ga15": 1.817, "Zn57": 2.004, "Zn45": 2.051}, "bond_angles_degrees": [100.4, 102.5, 138.6], "iao_charge": -1.06, "iao_charge_in_the_clean_stack": -1.0}, {"atom": "In39", "bonds_angstrom": {"O102": 2.064, "O218": 2.098, "O70": 2.098, "O261": 2.193, "O117": 2.241}, "iao_charge": 1.23, "iao_charge_in_the_clean_stack": 1.25}], "new_bonds_angstrom": {"In21–O72": 2.38, "In37–O218": 2.46, "In39–O117": 2.24, "O114–Zn271": 1.86, "O135–Zn271": 1.94, "O194–Zn271": 1.93, "O208–Zn271": 1.94}, "broken_bonds_angstrom": {"In22–O65": 3.12, "In37–O100": 2.88, "In39–O72": 3.23}, "largest_move_of_a_host_atom_angstrom": {"within 5 Å": 0.42, "beyond": 0.68}, "hirshfeld_spins": {"O135": 0.5, "O73": 0.44}, "hyperfine_couplings_MHz": [{"atom": "O135", "isotope": "O-17", "isotropic": -78.7, "principal_values": [-250.3, 6.4, 7.6]}, {"atom": "O73", "isotope": "O-17", "isotropic": -57.5, "principal_values": [-213.2, 20.0, 20.9]}, {"atom": "Zn271", "isotope": "Zn-67", "isotropic": -10.6, "principal_values": [-11.9, -10.5, -9.4]}, {"atom": "O255", "isotope": "O-17", "isotropic": -3.6, "principal_values": [-8.5, -1.1, -1.1]}], "localised_orbitals": [{"eV": 2.59, "spin": "down", "filling": 0.0, "share_on_the_near_atoms": 0.9, "largest_shares": {"O135": 0.45, "O73": 0.4}}], "included_correction_for_periodic_images_eV": -0.01, "near_atoms_angstrom": {"Zn271": [0.0, 0.0, 0.0], "O114": [1.08, 1.34, 0.7], "O194": [0.99, -1.22, -1.13], "O208": [-1.37, 0.91, -1.02], "O135": [-1.16, -1.35, 0.78], "O73": [-1.65, -1.88, -1.36], "Al160": [-0.03, -2.57, -1.44], "Al166": [-2.51, -0.33, -1.52], "Zn46": [0.2, 2.97, 1.0], "Al177": [2.65, -0.85, -1.48], "Al185": [-1.32, 2.57, -1.55], "In28": [2.8, 0.78, 1.55], "O267": [2.41, 0.78, -2.25], "Al158": [0.93, 1.32, -3.08], "In32": [-3.18, -0.87, 1.51], "O249": [0.34, 2.84, -2.25], "Ga5": [-1.06, -3.16, 1.51], "O65": [-1.07, 3.0, 2.54], "O77": [2.25, 2.13, 3.16], "In35": [-2.26, 1.58, 3.79], "O231": [-0.49, 1.15, 4.77], "In22": [0.98, 2.59, 4.85], "Ga19": [-0.86, 4.73, 2.99], "Ga15": [3.81, 2.97, 3.6], "O131": [0.48, 4.59, 4.25], "O203": [2.27, 1.84, 6.3], "Zn45": [2.16, 5.48, 3.96], "O100": [3.46, 4.2, 4.89], "O64": [0.05, 3.61, 6.53], "In37": [3.32, 3.09, 7.54], "O68": [5.36, 2.34, 7.18], "Zn57": [4.47, 5.48, 6.06], "O261": [1.75, 3.07, 8.97], "O242": [3.1, 5.19, 7.57], "O218": [4.26, 3.68, 9.74], "In39": [2.71, 2.93, 10.94], "O70": [1.29, 4.47, 11.14], "O102": [3.1, 1.06, 11.72], "O117": [3.44, 3.71, -12.73]}}, "change of HSE06's formation energy in a cell of twice the area, eV": -0.01}, {"charge": "−1", "formation_energy_eV": {"HSE06": 7.16, "HISS": 7.9, "r²SCAN": 6.4}, "in_HSE06": {"net_spin_moment_mu_B": 0, "atoms": [{"atom": "Zn271", "bonds_angstrom": {"O114": 1.87, "O135": 1.903, "O194": 1.952, "O208": 1.961}, "bond_angles_degrees": [96.2, 99.1, 100.4, 110.8, 112.0, 137.4], "iao_charge": 1.53}, {"atom": "O82", "bonds_angstrom": {"Al172": 1.885, "Al153": 1.963, "Al171": 2.012, "Al176": 2.156}, "bond_angles_degrees": [85.9, 91.2, 92.4, 92.5, 94.9, 176.2], "iao_charge": -0.87, "iao_charge_in_the_clean_stack": -0.87}, {"atom": "Al149", "bonds_angstrom": {"O105": 1.733, "O204": 1.754, "O130": 1.773, "O134": 1.785}, "bond_angles_degrees": [90.2, 99.0, 108.4, 115.9, 117.5, 123.6], "iao_charge": 1.3, "iao_charge_in_the_clean_stack": 1.29}, {"atom": "Al151", "bonds_angstrom": {"O217": 1.793, "O236": 1.81, "O139": 1.882, "O73": 1.937, "O125": 1.955}, "iao_charge": 1.31, "iao_charge_in_the_clean_stack": 1.32}, {"atom": "O233", "bonds_angstrom": {"Al147": 1.761, "Al141": 1.839, "Al150": 1.85}, "bond_angles_degrees": [105.7, 109.6, 131.9], "iao_charge": -0.88, "iao_charge_in_the_clean_stack": -0.84}], "new_bonds_angstrom": {"O73–Al151": 1.94, "O82–Al176": 2.16, "O114–Zn271": 1.87, "O135–Zn271": 1.9, "O139–Al141": 2.07, "Al187–O249": 2.03, "O194–Zn271": 1.95, "O208–Zn271": 1.96}, "broken_bonds_angstrom": {"O82–Al149": 2.59, "Al151–O233": 2.59}, "largest_move_of_a_host_atom_angstrom": {"within 5 Å": 0.66, "beyond": 0.28}, "included_correction_for_periodic_images_eV": 0.06, "near_atoms_angstrom": {"Zn271": [-0.06, -0.02, -0.01], "O114": [1.04, 1.34, 0.65], "O194": [0.96, -1.24, -1.14], "O135": [-1.23, -1.33, 0.71], "O208": [-1.35, 1.03, -1.03], "Al166": [-2.49, -0.18, -1.57], "Al160": [-0.15, -2.49, -1.61], "Zn46": [0.17, 2.95, 1.04], "Al177": [2.63, -0.89, -1.47], "O73": [-1.56, -1.59, -2.22], "In28": [2.77, 0.8, 1.48], "O267": [2.43, 0.73, -2.23], "Al185": [-1.3, 2.71, -1.57], "Al158": [0.96, 1.29, -3.05], "Ga5": [-1.06, -3.06, 1.43], "In32": [-3.14, -0.88, 1.47], "O249": [0.5, 2.85, -2.15], "O236": [-0.42, 0.45, -3.74], "Al151": [-1.67, -0.83, -4.0], "O139": [-3.07, 0.17, -3.22], "O217": [-0.62, -1.99, -4.87], "Al141": [-2.99, 1.96, -4.25], "Al150": [-0.3, 1.59, -5.38], "O233": [-2.08, 1.15, -5.62], "O125": [-3.1, -1.58, -5.11], "Al147": [-2.43, 1.02, -7.35], "Al176": [5.49, -3.99, -6.7], "Al171": [3.22, -4.74, -8.54], "Al153": [-4.14, -3.24, -9.03], "O82": [5.08, -4.04, -8.82], "O134": [2.85, -4.47, -10.38], "Al172": [-5.22, 5.23, -9.08], "Al149": [4.38, -4.33, -11.3], "O105": [4.95, -2.72, -11.56], "O204": [5.42, 5.33, -10.85], "O130": [4.31, -4.6, 12.59]}}, "change of HSE06's formation energy in a cell of twice the area, eV": 0.03, "higher_forms_without_the_electronic_search": {"r²SCAN": [{"eV_higher": 0.13, "net_spin_moment_mu_B": 0, "new_bonds_angstrom": {"O114–Zn271": 1.89, "O135–Zn271": 1.88, "O194–Zn271": 1.95, "O208–Zn271": 1.95}}, {"eV_higher": 1.1, "net_spin_moment_mu_B": 0, "new_bonds_angstrom": {"O73–Al151": 2.09, "O114–Zn271": 1.87, "O135–Zn271": 1.86, "O139–Al141": 1.96, "Al160–O236": 1.88, "O194–Zn271": 1.96, "O208–Zn271": 1.98}, "broken_bonds_angstrom": {"O89–Al160": 3.3, "Al150–O236": 2.79}}]}}], "to_add_to_HSE06's_formation_energies_eV": {"with Al from amorphous Al₂O₃ that is in equilibrium with the element O": -7.49}, "charges_tried_and_not_held": {"r²SCAN": {"+1": "a hole lay in the stack's own filled states, wholly or in part"}}, "agreement_of_the_functionals": {"formation_energies_of_one_sign": "3 of 3"}, "run_times": ["r²SCAN relaxation in our DFT code, 17 runs (270 atoms): 71 to 835 s each on 16 vCPUs (AMD EPYC, AMD EPYC 9755, Intel Xeon).", "search of the defect's forms with the learned potential PET-MAD, 2 runs (270 atoms): 226 to 334 s each on 16 vCPUs (AMD EPYC).", "r²SCAN single point with a search for lower states in our DFT code, 3 runs (270 atoms): 135 to 278 s each on 16 vCPUs (AMD EPYC).", "r²SCAN rough single points on the proposed forms in our DFT code, 6 runs (270 atoms): 139 to 521 s each on 16 vCPUs (AMD EPYC, AMD EPYC 9755, Intel Xeon).", "relaxations with a learned potential, and not DFT, 4 runs (270 atoms): 9 to 18 s each on one shared H100.", "HSE06 relaxation in our DFT code (270 atoms): 19 s on one H200.", "HSE06 single point with a search for lower states in our DFT code (270 atoms): 35 s on one H200.", "HSE06 relaxation in our DFT code, 2 runs (270 atoms): 621 to 1,925 s each on 32 vCPUs (AMD EPYC, Intel Xeon).", "HSE06 relaxation in our DFT code, 2 runs (270 atoms): 646 to 1,820 s each on 16 vCPUs (Intel Xeon, Intel Xeon 6975P-C).", "HSE06 single point with a search for lower states in our DFT code, 4 runs (270 atoms): 37 to 45 s each on one H100.", "HISS single point with a search for lower states in our DFT code, 4 runs (270 atoms): 55 to 96 s each on one H100.", "TASK single point with a search for lower states in our DFT code, 3 runs (270 atoms): 13 to 15 s each on one H100.", "TASK single point with a search for lower states in our DFT code (270 atoms): 129 s on 16 vCPUs (AMD EPYC).", "r²SCAN relaxation in our DFT code (270 atoms): 12 s on one H100.", "HSE06 relaxation in our DFT code (540 atoms): 555 s on 60 vCPUs (Intel Xeon).", "HSE06 relaxation in our DFT code, 3 runs (540 atoms): 41 to 101 s each on one H100."]}